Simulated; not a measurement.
{"formula": "GdPt2", "space_group": "Fd-3m", "property": "relaxed structure and ground state", "method": {"name": "B3LYP", "program": "dft", "in_general": "The crystal is relaxed with density functional theory in a plane-wave PAW code, using B3LYP, a hybrid functional that was fitted to molecules, with a fifth of exact exchange, with spin. DFT starts from a learned potential's guess (PET-MAD or PET-OMat) where that lies near the starting structure, and from the starting structure too where the guess goes far. A few collinear magnetic orders are tried wherever a moment survives, and the relaxation keeps the starting symmetry unless such an order lowers it. All this is at 0 K, for perfectly ordered crystals, without zero-point energy, spin–orbit coupling, a Hubbard U or long-range dispersion forces. Here r²SCAN relaxes each crystal first and searches its magnetic orders. B3LYP then relaxes it again on a coarser k-mesh, and its energy is corrected to the usual mesh by the change that r²SCAN shows between the two. In HSE06, where we tested it, that leaves an error of about 2 meV per atom in an insulator, and up to 20 in a metal. Where both functionals give a crystal no moments and a gap of over 0.15 eV, and r²SCAN shows that the coarser mesh displaces its structure, that is corrected in the same way."}, "notes": ["B3LYP began from r²SCAN's result, and ran on a coarser k-mesh. Its energy is corrected to the usual mesh by the change that r²SCAN shows between the two, which in a metal leaves it uncertain by 5 to 20 meV per atom."], "structure": {"origin_choice": 2, "cell": {"a": 7.796}, "sites": [["Gd", "8a", 0.125, 0.125, 0.125], ["Pt", "16d", 0.5, 0.5, 0.5]], "relaxed_in": "B3LYP", "starting_structure": "a measured one from the Crystallography Open Database", "before_relaxation": {"space_group": "Fd-3m", "origin_choice": 2, "cell": {"a": 7.634}, "sites": [["Gd", "8a", 0.125, 0.125, 0.125], ["Pt", "16d", 0.5, 0.5, 0.5]]}}, "values": {"volume_Å3_per_atom": 19.75, "density_g_per_cm3": 15.35, "formation_energy_eV_per_atom": -1.227, "band_gap_eV": 0.0, "magnetic_order": "antiferromagnetic", "net_spin_moment_μB_per_formula_unit": 0.0, "largest_atomic_spin_moment_μB": 7.08}, "measured": ["Measured at an unlisted temperature: a = 7.634 Å (Journal of Physics F 6, 1125, 1976; COD 1522996). The relaxed volume is 6.5% larger."], "notes_on_the_results": {"notes": ["Relaxed GdPt₂: space group Fd-3m, 6 atoms in the primitive cell, 19.75 Å³ per atom, 15.35 g/cm³", "Neighbours: Gd has 12 Pt at 3.23 Å and 4 Gd at 3.38 Å. Pt has 6 Pt at 2.76 Å and 6 Gd at 3.23 Å [icosahedron].", "Formation energy: −1.227 eV per atom, from ferromagnetic hcp Gd (space group P6_3/mmc) and fcc Pt (space group Fm-3m, ferromagnetic in the lowest state that our search found in B3LYP, unlike the real metal).", "Magnetism: antiferromagnetic, with no net moment. Spins are opposed in 3/4 of the Gd–Gd pairs at 3.38 Å. The spins form (111) layers 1.1 to 3.4 Å apart, two up and two down. The moments within atomic spheres, whose radii are about 0.4 of each atom's shortest bond and so grow with it, are Gd ±7.08 μB. r²SCAN searched the magnetic orders from five collinear starts, and its best with opposed spins was then relaxed in B3LYP, as were parallel spins. In B3LYP it lies 3.5 meV per Gd below them, give or take 60 on these k-meshes, which is too little to rank them. In r²SCAN itself, the best order with opposed spins lies 1.3 meV per Gd above parallel spins.", "r²SCAN had relaxed the crystal to 18.85 Å³ per atom.", "Band gap (B3LYP): none, so it is a metal."]}, "run_times": {"this_calculation": ["r²SCAN single point, 10 runs (spin-polarised): from 4 s (6 atoms, 7×7×7 k-mesh, light settings) to 16 s (6 atoms, 9×9×9 k-mesh) on 4 vCPUs, summing to 1.9 min.", "r²SCAN single point, 5 runs (12 atoms, spin-polarised): from 7 s (256 k-points, light settings) to 13 s (216 k-points, light settings) on 16 vCPUs, summing to 53 s.", "r²SCAN relaxation (6 atoms, 7×7×7 k-mesh, spin-polarised, 4 steps): 9 s on 4 vCPUs (AMD EPYC).", "B3LYP single point, 4 runs (spin-polarised): from 26 s (6 atoms, 128 k-points) to 5.4 min (12 atoms, 64 k-points) on 16 vCPUs (AMD EPYC), summing to 12 min.", "PBEsol+U single point, 4 runs (spin-polarised): from 5 s (6 atoms, 3×3×3 k-mesh) to 8 s (12 atoms, 16 k-points) on 4 vCPUs (Intel Xeon), summing to 27 s.", "PBEsol+U search for the lowest filling of the orbitals, 2 runs (spin-polarised, light settings): 6 s (6 atoms, 3×3×3 k-mesh) and 21 s (12 atoms, 16 k-points) on 4 vCPUs (Intel Xeon).", "B3LYP relaxation, 2 runs (spin-polarised): 3.1 min (6 atoms, 128 k-points, 5 steps) and 11 min (12 atoms, 64 k-points, 6 steps) on 16 vCPUs (AMD EPYC).", "Together these used 7.3 vCPU-hours."]}}